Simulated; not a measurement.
{"formula": "Y3IrO6", "space_group": "R-3", "property": "point defect", "of": {"defect": "Cl on O's site", "site": ["O", "18f", 0.0366, 0.2094, 0.4017]}, "method": {"name": "r²SCAN supercell at one k-point, searched from several starting structures in PBEsol, corrected for its size, and set against HSE06's band edges", "program": "VASP 6.6.1, with our DFT code for the band edges and the permittivity, and pydefect 0.10.1 for the correction", "known_error": "Twenty donors' levels were 0.15 eV from measured ones on average, but the seven deeper than 0.1 eV were 0.4 off and the worst 1.4; formation energies were 0.5 eV off for Schottky and Frenkel pairs, nearly all in halides, and a like calculation of neutral oxygen vacancies was 0.8 eV off."}, "notes": ["The band edges are HSE06's, by our DFT code, 3.9 eV apart. Aligned by the mean electrostatic potential, HSE06's valence-band top lies 0.87 eV below r²SCAN's, and its conduction-band bottom 0.56 eV above r²SCAN's, whose gap is 2.42 eV with the supercell's settings. These values leave out spin–orbit coupling, which narrows the ground state's gap by 0.21 eV. Unless it is said below, a deep level stays put while those edges move, so its depth changes by that edge's shift.", "Only the nearest neighbours are listed, so longer bonds may be left out.", "The remaining notes are on the crystal's structure and ground state.", "In our tests on compounds of Rh, Ir, Pd, Pt or Au with oxygen or a halogen, the gap in r²SCAN was typically 30 to 50% narrower than HSE06's, which may itself be too wide.", "With spin–orbit coupling a gap in r²SCAN is usually too narrow, so it needn't be nearer the real one than the gap without."], "caution": "Some of these results are doubtful; see the notes after them.", "structure": {"cell": {"a": 9.669, "c": 9.996}, "sites": [["Y", "18f", 0.0464, 0.267, 0.1865], ["Ir", "3a", 0, 0, 0], ["Ir", "3b", 0, 0, 0.5], ["O", "18f", 0.0305, 0.197, 0.8939], ["O", "18f", 0.0366, 0.2094, 0.4017]], "relaxed_in": "r²SCAN", "starting_structure": "a calculated one from the Alexandria database"}, "values": {"stable_charges": null, "transition_levels": null, "formation_energy_with_fermi_level_at_valence_band_top_eV": null, "formation_energy_with_fermi_level_in_mid_gap_eV": null}, "ground_state": {"method": "r²SCAN", "program": "our DFT code", "energy_above_hull_meV_per_atom": 78, "magnetic_order": "none"}, "notes_on_the_results": {"notes": ["Charges from +1 to −3 were calculated, in a supercell of 60 atoms whose images lie 9.7 Å apart. There, at one mean-value k-point, away from Γ, VASP relaxed 21 defect structures with PBEsol, and then, with r²SCAN, the best at each charge that the defect held. A relaxation stops, often at its first step in the second functional, once it is predicted to gain under 4 meV more in the first or 8 meV in the second, and that gain is counted. One that runs out of steps may have up to 50 meV left. The size correction (after Kumagai and Oba) uses a static permittivity of 13.2 to 13.6 by axis. Of two sites it is on the one that is lowest at a charge of +1, by 1.13 eV in PBEsol. Its other charges were started only there, and on another site its levels may differ.", "The defect's levels aren't settled, since at a charge of −1 the whole cell rearranged. Started from the same rearrangement, the perfect supercell gains nothing that matters in PBEsol, so the rearrangement is the defect's own, and reaches too far for this cell.", "The study goes on without counting those runs of the defect, so none of the numbers below is settled. As the Fermi level rises through the gap, the defect's charge goes from +1 to −2, then −3. (+1/−2) lies 1.90 eV above the valence-band top and 1.95 eV below the conduction-band bottom. It takes more than one electron at once (negative U), and there the charge 0 lies 0.36 eV higher and −1 lies 0.49 eV higher. (−2/−3) lies 2.24 eV above the valence-band top and 1.61 eV below the conduction-band bottom. A missing state could only deepen the donor level.", "At a charge of +1, it has 1 Ir at 2.24 Å and 3 Y at 2.57 to 2.77 Å, where O had 1 Ir at 2.11 Å and 3 Y at 2.21 to 2.33 Å, and lies 0.4 Å off the site. At a charge of −2, with one unpaired electron and 78% of the atoms' spin on one Ir, it has 3 Y at 2.62 to 2.80 Å, 4 O at 2.86 to 3.17 Å and 1 Ir at 2.93 Å, where O had 1 Ir at 2.11 Å, 3 Y at 2.21 to 2.33 Å and 4 O at 2.71 to 3.24 Å, and lies 0.5 Å off the site, and one Ir atom has moved 1.4 Å away from the defect's site. At a charge of −3, it has 3 Y at 2.62 to 2.78 Å, 5 O at 2.84 to 3.19 Å and 1 Ir at 2.99 Å, where O had 1 Ir at 2.11 Å, 3 Y at 2.21 to 2.33 Å and 4 O at 2.71 to 3.24 Å, and lies 0.5 Å off the site, and one Ir atom has moved 1.5 Å away from the defect's site.", "Formation energy, not settled: 3.30 eV with the Fermi level in mid-gap (1.44 eV at the valence-band top and −2.17 eV at the conduction-band bottom), under the conditions of growth that favour the defect most, with chemical potentials, counted from the elements at 0 K, of −1.39 eV for Cl and −1.49 eV for O, in equilibrium with elemental Ir, solid Y₂O₃ from the Materials Project, solid Y₂Ir₂O₇ from the Materials Project and solid YOCl from the Materials Project. Where the energy is below zero, the defect would form until it had moved the Fermi level. These energies put the crystal 78 meV per atom above its competing phases of other formulas, so it is taken as level with them, which narrows the chemical potentials' range or fixes them.", "At a charge of −3 the defect can capture a hole from the valence-band top, which frees 2.24 eV. Its luminescence isn't settled, since its levels aren't, so these numbers are only for information. The atoms then move, by 3.1 amu^½ Å in mass-weighted distance, and give 0.87 eV to phonons, so the emission peaks at 1.36 eV. Of that relaxation, 0.21 eV is the correction for the cell's size, mostly for the ions' polarisation beyond it. The motion and its forces are only those within the cell. By the forces that set off that motion, the phonons' mean energy is 51 meV, and so the Huang–Rhys factor is 17. That makes the band 0.50 eV wide at half its height in the cold, and 0.57 eV at 300 K. The two states' parabolas cross 0.53 eV up, which is the classical barrier to capture without light. Any error in HSE06's gap passes into these energies.", "At a charge of −1 and −3 at least one starting structure didn't settle, or rearranged the whole cell, and is left out.", "These further numbers aren't settled. Another state at a charge of −1 isn't counted, since the whole cell rearranged. If it is counted, then by r²SCAN's own states, at +1, 0, −1, −2 and −3, the uncounted state at a charge of −1 misses being stable by 0.24 eV."]}, "run_times": {"this_property": ["Our DFT code, r²SCAN single point (20 atoms, 54 k-points): 11 s on 4 vCPUs (Intel Xeon 6975P-C).", "Our DFT code, HSE06 single point with band energies (20 atoms, 54 k-points, bands at 1 k-point): 72 s on 16 vCPUs (AMD EPYC).", "Our DFT code, r²SCAN single point with band energies (20 atoms, 81 k-points, bands at 4 k-points): 7 s on 4 vCPUs (AMD EPYC).", "Our DFT code, r²SCAN DFPT Γ-point phonons, permittivity and Born charges with their ground state (20 atoms, 54 k-points, further k-points of its own for the field's response): 2.7 min on 4 vCPUs (Intel Xeon 6975P-C).", "pydefect, finite-size charge corrections, 30 runs: 2 to 3 s each on 4 vCPUs (AMD EPYC), summing to 65 s.", "Its runs, timed or not, include those on the perfect crystal, and any on an element, but not those behind its hull of competing phases."]}}